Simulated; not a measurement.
{"formula": "Cs3GaU3S8", "space_group": "R-3m", "property": "magnetic ground state among collinear orders", "method": {"name": "r²SCAN+rVV10", "program": "dft", "known_error": "On compounds of Ce, Yb and the actinides in our tests, it told rightly whether a magnet has a net moment or is an antiferromagnet in 29 of 41, and gave moments to 30 of 43 that have no magnetic order. Its competing phases and elements may have used any of our builds. Put on one zero, their energies agreed within 0.13 meV per atom in nine of ten, but about one magnetic run in fifty ended in another state."}, "notes": ["The moments are spins alone, and a site's is that within a sphere whose radius is about 0.4 of its atom's shortest bond.", "A label such as S1 counts that element's sites, in the structure's order.", "The values with spin–orbit coupling rest on a further run, with no atom moved and the spins started along c. All the others leave it out. A small change in an actinide's spin doesn't show that the coupling matters little.", "A partly filled 5f shell has several states in r²SCAN, and a calculation can end in one that is up to 0.1 eV per atom above the lowest, with another gap and another ranking of the magnetic orders.", "The moments on uranium are the spins alone, without the orbital moment, which opposes the spin and is usually as large or larger. The real moments on uranium, and their order, may be quite different, or they may vanish.", "r²SCAN puts the filled 5f levels of uranium too high and the empty ones too low, so the real gap may be much wider than r²SCAN's."], "caution": "Some of these results are doubtful; see the notes after them.", "values": {"magnetic_order": "ferromagnetic", "kind_of_order_is_decided_in_this_method": false, "net_moment_μB_per_formula_unit": 6.0, "magnetisation_T": 0.15, "site_moments_μB": {"Ga": -0.03, "U": 1.94, "S1": -0.04, "S2": -0.08}, "with_spin_orbit": {"sizes_of_spin_moments_μB": {"U": 1.8}, "net_spin_moment_μB_per_formula_unit": 5.66}, "without_it_on_the_same_k_points": {"sizes_of_spin_moments_μB": {"U": 1.94}, "net_spin_moment_μB_per_formula_unit": 6.0}}, "structure": {"cell": {"a": 8.231, "c": 23.752}, "sites": [["Cs", "9d", 0.5, 0, 0.5], ["Ga", "3a", 0, 0, 0], ["U", "9e", 0.5, 0, 0], ["S", "6c", 0, 0, 0.2721], ["S", "18h", 0.1566, 0.8434, 0.6079]], "relaxed_in": "r²SCAN+rVV10", "starting_structure": "a calculated one from the Alexandria database"}, "ground_state": {"method": "r²SCAN+rVV10", "program": "dft", "energy_above_hull_meV_per_atom": 99}, "notes_on_the_results": {"notes": ["By their coarse meshes of k-points, the list's energies can be several meV off.", "The magnetic order is undecided, since the lowest states are too close to rank with confidence. One of them has opposed spins and no net moment, and the values are for another.", "This is the lowest state found from seven collinear starts. The list's distances and energies, per U, are from rougher runs with fewer k-points, on the structure relaxed from parallel spins. With the full k-points, and relaxed only where that promised a gain, the best other state lies within 0.1 meV per U of it. The list leaves out further states, from +33 up."]}}